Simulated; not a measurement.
{"formula": "Cu3SnS4", "space_group": "P-43m", "property": "Bader charges", "method": {"name": "r²SCAN, with Bader's analysis of the density", "program": "our DFT code", "known_error": "In our tests on over 100 crystals, our DFT code's and VASP's mean charges of an element differed by 0.01 e in the median, and by about 0.3 e at most, in perchlorates, where our DFT code's match a calculation with all the electrons."}, "notes": ["A Bader charge is not an oxidation state: in a salt it's usually smaller, and in an alloy it also counts how the atoms share the space.", "Our own script averages the atoms' charges, and gives any maximum of the density on a bond between two like atoms of a non-metal or metalloid to those atoms.", "Electrons between the atoms, as in an electride, count as an atom's unless the density has a maximum there.", "The values leave out spin–orbit coupling."], "structure": {"cell": {"a": 5.356}, "sites": [["Cu", "3c", 0, 0.5, 0.5], ["Sn", "1a", 0, 0, 0], ["S", "4e", 0.2627, 0.2627, 0.2627]], "relaxed_in": "r²SCAN", "starting_structure": "a calculated one, made by putting other elements into a structure from the Materials Project or the Crystallography Open Database and relaxing it with the learned potential PET-OMat"}, "values": {"mean_charges_e": {"Cu": 0.59, "Sn": 1.52, "S": -0.82}, "mean_basin_volumes_Å3": {"Cu": 13.4, "Sn": 18.4, "S": 23.7}}, "ground_state": {"method": "r²SCAN", "program": "our DFT code", "energy_above_hull_meV_per_atom": 0, "magnetic_order": "none"}, "run_times": {"this_property": ["Our DFT code, r²SCAN single point with Bader charges (8 atoms, 9×9×9 k-mesh): 15 s on 4 vCPUs (AMD EPYC)."]}}